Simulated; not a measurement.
{"title": "Selective deposition: binding and first reactions of B₂H₆ [diborane] on Si(100)-(2×1), with one Cl on each dimer atom", "notation": "A star marks what is bound to the surface.", "series": [{"series": "Selective deposition: B₂H₆ [diborane] on each surface", "what_changes": "the surface"}, {"series": "Selective deposition: each precursor on Si(100)-(2×1), with one Cl on each dimer atom", "what_changes": "the precursor"}], "method": {"slab": "The slab was cut from the bulk crystal, with 7 atomic layers and an H-capped back. The lowest 2 layers and their H are held. For this record DFT relaxed all but the 32 held atoms of the slab's 80 (Si₅₆H₁₆Cl₈), in a periodic cell of 10.87 by 10.87 Å at 90° (1.18 nm²) that is 30 Å high.", "dft": "Plane-wave PAW DFT in our DFT code, with a cutoff of 510 eV (around which the plane waves fade out), a 2×2 mesh of k-points shifted from Γ by 0.5 and 0.5 of a step, Gaussian smearing of 0.01 eV and a dipole correction. Each gas is one molecule in a box, at the same cutoff. Structures were converged on r²SCAN+rVV10's own forces, to 0.03 eV/Å unless a doubt says otherwise, by our optimiser, in which a learned potential only chooses the next point. Each energy is then a single point with a search for lower electronic states, magnetic ones included. The values in HSE06-D3(BJ), optB88-vdW, rev-vdW-DF2 and ωB97M-V are such single points on r²SCAN+rVV10's structures, and not those methods' own minima or saddles. VASP 6.6.1 repeated r²SCAN+rVV10's single points, with its own PAW datasets and a cutoff of 600 eV.", "search_for_poses": "Poses of the whole molecule were proposed by the learned potential PET-MAD-S 1.6.0 and another learned potential, from 240 starts and by brief heating. DFT relaxed 6 of the lowest. The bound state is the lowest that stayed whole, of those and of the reactions' own starts, and a lower one may exist.", "search_for_reactions": "The sorts of reaction were chosen by rule, from the molecule's groups and the face's sites. Each was searched with the potential PET-MAD (PET-MAD-S 1.6, learned from r²SCAN without spin), with D3(BJ) added, from many docked starts at a few sites of each kind and from the lowest poses, by climbing from half-made bonds and by driving them. A second search with a learned potential proposed further paths. DFT followed the likeliest paths of the likeliest sorts, going by their tops and by how firmly their products are held. A product is its own path's, and a lower one may lie at another site. A saddle has a negative curvature in DFT, and was followed down on both sides. No barrier was searched for between the gas, the bound state and a path's own start. A lower path, or another reaction altogether, may exist.", "warnings": "The optimiser's points go through the program's interface for dynamics, which can warn of a trajectory's energy whenever the search jumps to an unrelated structure. A real change of electronic state at a given structure shows against its single point, and is then listed as a doubt.", "states": "All of these are r²SCAN+rVV10's, unless a key names another method. An atom's number is its place in the cell, and a bonded neighbour is any atom within about 1.3 times the sum of the covalent radii, which at a saddle can be a mere contact. Energies count from the surface before the step, with any arriving gas far away. An imaginary wavenumber is from DFT's curvature along a direction that the optimiser's model gave, so its size is a lower limit. Bader's charges are left out where their basins were doubtful, and on a slab with covalent bonds between like atoms, where their signs can mislead. Löwdin's are on another scale, and are too positive by the electrons that their orbitals miss, as their mean shows. A slab's gap and edges are those of the whole thin slab at its k-points, surface states and underside included, so they aren't the material's own. Those points omit Γ, so they can overstate even the slab's gap, and serve only to compare states. Where a molecule has no bound empty level, its LUMO is a state of its box. The dipole is the whole cell's, and is positive where its positive end is on top. Lists of vibrations hold the other atoms still, and so can give a smaller imaginary one. Positions are those of the molecule and the atoms that hold it, with the vacuum along +z."}, "known_errors": ["This method's transition states missed our check against measurements: r²SCAN+rVV10 put 18 of 19, mostly of small molecules on silicon and metals, lower against the gas than experiments do, and was off by 0.38 eV on average (76% of their mean size, or 3.7 decades in a rate at 250 °C), and rev-vdW-DF2 by 0.30 eV (59%). A second check judged r²SCAN+rVV10's mean errors by pass marks that we fixed beforehand. Its measurements are mostly of small molecules, and its desorptions mostly of weakly bound ones, near 200 K. The 55 free-energy barriers to desorption from metals were 22% off, mostly too high, which passes, but is no better than guessing one value for all (rev-vdW-DF2 was 30% off, mostly too low, and misses). Without Au and Ag r²SCAN+rVV10's error is 32%, which would miss. The 31 on bare oxides and graphite were 18% off, which passes (rev-vdW-DF2 was 29% off, and misses). The 20 prefactors of desorption were 1.5 decades off, mostly too high, which only just passes, but is no better than guessing one value for all. The 16 free-energy barriers to a first reaction on metals were 26% off, mostly too low, which misses (rev-vdW-DF2 was 26% off, mostly too low, and misses). The 14 free-energy barriers to a layer's decomposition on metals were 51% off, mostly too high, which misses, and is no better than guessing one value for all (rev-vdW-DF2 was 50% off, and misses). The worst was four times too high, in a perfect layer that left its fragments no free site, and 3 more layers gave no value. The 10 chances that a precursor reacts at a collision were 4.2 decades off, too high in 8, which misses, and is no better than guessing one value for all (rev-vdW-DF2 was 4.0 decades off, too high in 8, and misses). About half of those references are our estimates from the dose that saturates a face, whereas the calculation is for its best site. The 12 chances that H₂ or CH₄ reacts at a collision with a metal were 1.6 decades off, too high in 12, which passes (rev-vdW-DF2 was 1.0 decades off, too high in 10, and passes). The 43 full layers' densities were 27% off, which misses. On metals the outcome was right for 42 of 43 molecules that react on heating, and 18 of 27 that leave whole, which misses. Another 5 of its slowest cases hadn't ended. No rate was checked for a precursor of Mo, Ru or Hf, on a native oxide, or for any precursor on a layer.", "In r²SCAN+rVV10, 39 bound states moved by 0.02 eV on average (1% of the binding), and by 0.2 eV at most. The tops of 34 fastest reactions moved by 0.11 eV (11% of the barrier): four were lower by 0.1 to 0.5 eV, and three were higher, the worst by 0.8 and 1.2 eV. Once a slower reaction's top fell by 0.5 eV, which made it the fastest. Both searches share their potentials and their rules for sites, so they can miss the same path.", "Outside the rates, energies are electronic ones, extrapolated to no smearing, with no zero-point, thermal or entropy terms and no spin–orbit coupling. They hold for this slab and coverage, and the slab's size wasn't varied for this case.", "The face is one ideal slab, without steps, defects or impurities other than any that its description names, and it carries one such molecule in each cell.", "These are calculated steps on ideal slabs, and no forecast of whether or where a film grows, even where the methods agree. A rule that we built on such steps called 22 of 50 published cases of selective deposition rightly (44%), where always saying “no selectivity” gets 25."], "binding": {"value": {"quantity": "adsorption energy, which is negative where it binds. With its sign turned it's the barrier to desorption, if none lies in the way of adsorption", "eV": {"r²SCAN+rVV10": -0.19, "HSE06-D3(BJ)": -0.2, "optB88-vdW": -0.25, "rev-vdW-DF2": -0.17, "ωB97M-V": -0.21, "r²SCAN+rVV10 in VASP": -0.19}, "agreement": "The slab's 5 methods with dispersion agree on the sign, and span 0.08 eV, or 42% of r²SCAN+rVV10's value."}, "relaxed_poses_above_the_lowest_in_r²SCAN+rVV10_eV": "0.00, 0.00, 0.00, 0.00, 0.00, 0.00. These are the relaxations' own energies, before any search for a lower magnetic state.", "held_by": "no bond or hydrogen bond, going by distances", "shortest_distances_Å": {"its B to the face's Cl": 3.39}, "states": {"the surface alone": {"bonded_neighbours_Å": {"Cl78": "Si54 2.06", "Cl80": "Si56 2.06"}, "loewdin_charges_e": {"Cl78": -0.2, "Cl80": -0.2, "mean of all atoms": 0.04}, "gap_eV": {"r²SCAN+rVV10": 1.5, "HSE06-D3(BJ)": 1.95}, "band_edges_from_the_vacuum_eV": {"r²SCAN+rVV10": {"highest_filled": -6.22, "lowest_empty": -4.71}, "HSE06-D3(BJ)": {"highest_filled": -6.55, "lowest_empty": -4.6}}, "dipole_e_Å": -0.66}, "the free molecule": {"bonded_neighbours_Å": {"B81": "H84 1.19, H82 1.19, H87 1.31, H83 1.31, B85 1.75", "B85": "H86 1.19, H88 1.19, H87 1.31, H83 1.31, B81 1.75"}, "loewdin_charges_e": {"B81": -0.15, "B85": -0.15, "mean of all atoms": 0.05}, "homo_lumo_gap_eV": {"r²SCAN+rVV10": 6.54, "HSE06-D3(BJ)": 7.48}}, "the bound molecule": {"bonded_neighbours_Å": {"Cl78": "Si54 2.06", "Cl80": "Si56 2.06", "B81": "H84 1.19, H82 1.19, H87 1.31, H83 1.31, B85 1.75", "B85": "H88 1.19, H86 1.19, H87 1.31, H83 1.32, B81 1.75"}, "loewdin_charges_e": {"Cl78": -0.19, "Cl80": -0.19, "B81": -0.17, "B85": -0.17, "mean of all atoms": 0.04}, "gap_eV": {"r²SCAN+rVV10": 1.5, "HSE06-D3(BJ)": 1.95}, "dipole_e_Å": -0.65}}, "vibrations": {"method": "r²SCAN+rVV10, harmonic, with imaginary wavenumbers written as negative", "moving_atoms": "H6B2", "zero_point_energy_less_the_reactants_eV": 0.02, "wavenumbers_per_cm": [2698, 2683, 2604, 2590, 2175, 2025, 1875, 1692, 1188, 1182, 987, 984, 937, 907, 898, 860, 819, 339, 143, 96, 71, 48, 37, 24]}, "positions_Å": "Si54 -0.50 8.66 14.93; Si56 0.50 2.21 14.93; Cl78 0.00 8.17 16.87; Cl80 0.00 2.70 16.87; B81 -0.04 6.31 19.70; H82 0.97 6.95 19.69; H83 0.00 5.44 18.72; H84 -1.11 6.83 19.72; B85 0.07 4.56 19.70; H86 -0.93 3.92 19.71; H87 0.02 5.43 20.68; H88 1.14 4.05 19.68"}, "reactions": [{"sort": "a swap of its H for the face's Cl", "equation": "Cl* + B₂H₆ → H* + B₂H₅Cl", "reacting_bonds": {"where_the_path's_search_began": "in place of a Cl atom bonded to one Si", "bonds_to_form": ["B81–Cl76", "H82–Si52"], "bonds_to_break": ["Cl76–Si52", "B81–H82"]}, "outcome": "One saddle was found on the path.", "values": [{"quantity": "barrier, from the bound molecule to the highest saddle", "eV": {"r²SCAN+rVV10": 1.87, "HSE06-D3(BJ)": 1.86, "optB88-vdW": 1.86, "rev-vdW-DF2": 1.77, "ωB97M-V": 2.06, "r²SCAN+rVV10 in VASP": 1.89}, "agreement": "The slab's 5 methods with dispersion span 0.29 eV, or 16% of r²SCAN+rVV10's value."}, {"quantity": "energy of the highest saddle, from the reactants apart", "eV": {"r²SCAN+rVV10": 1.68, "HSE06-D3(BJ)": 1.66, "optB88-vdW": 1.61, "rev-vdW-DF2": 1.6, "ωB97M-V": 1.85, "r²SCAN+rVV10 in VASP": 1.7}, "agreement": "The slab's 5 methods with dispersion agree on the sign, and span 0.25 eV, or 15% of r²SCAN+rVV10's value."}, {"quantity": "reaction energy with all the products on the surface, from the reactants apart", "eV": {"r²SCAN+rVV10": 0.03, "HSE06-D3(BJ)": 0.01, "optB88-vdW": -0.05, "rev-vdW-DF2": 0.01, "ωB97M-V": 0.03, "r²SCAN+rVV10 in VASP": 0.03}, "agreement": "The slab's 5 methods with dispersion lie on both sides of zero, and span 0.08 eV."}, {"quantity": "reaction energy with the by-product in the gas, from the reactants apart", "eV": {"r²SCAN+rVV10": 0.27, "HSE06-D3(BJ)": 0.32, "optB88-vdW": 0.31, "rev-vdW-DF2": 0.26, "ωB97M-V": 0.31, "r²SCAN+rVV10 in VASP": 0.28}, "agreement": "The slab's 5 methods with dispersion agree on the sign, and span 0.06 eV, or 22% of r²SCAN+rVV10's value."}, {"quantity": "desorption energy of the by-product, which includes the surface's relaxation afterwards, with no barrier searched for", "eV": {"r²SCAN+rVV10": 0.24, "HSE06-D3(BJ)": 0.31, "optB88-vdW": 0.36, "rev-vdW-DF2": 0.25, "ωB97M-V": 0.29, "r²SCAN+rVV10 in VASP": 0.25}, "agreement": "The slab's 5 methods with dispersion agree on the sign, and span 0.12 eV, or 50% of r²SCAN+rVV10's value."}], "states": [{"state": "the path's start", "is": "a minimum", "energy_eV": -0.14, "lengths_Å": {"B81–Cl76": 3.59, "H82–Si52": 4.61, "Cl76–Si52": 2.06, "B81–H82": 1.19}, "bonded_neighbours_Å": {"Si52": "Cl76 2.06, Si44 2.36, Si43 2.36, Si49 2.42", "Cl76": "Si52 2.06", "B81": "H82 1.19, H84 1.19, H83 1.31, H87 1.32, B85 1.75", "H82": "B81 1.19"}, "loewdin_charges_e": {"Si52": 0.37, "Cl76": -0.19, "B81": -0.17, "H82": 0.06, "mean of all atoms": 0.04}, "gap_eV": {"r²SCAN+rVV10": 1.5, "HSE06-D3(BJ)": 1.95}, "dipole_e_Å": -0.67}, {"state": "the saddle", "is": "a saddle", "energy_eV": 1.68, "lengths_Å": {"B81–Cl76": 2.08, "H82–Si52": 1.65, "Cl76–Si52": 2.44, "B81–H82": 1.37}, "angles_deg": {"Si52–Cl76–B81": 69, "H82–B81–Cl76": 88, "Cl76–Si52–H82": 70, "B81–H82–Si52": 116}, "imaginary_wavenumber_per_cm": 311, "bonded_neighbours_Å": {"Si52": "H82 1.65, Si44 2.35, Si43 2.37, Si49 2.44, Cl76 2.44", "Cl76": "B81 2.08, Si52 2.44", "B81": "H84 1.19, H82 1.37, H87 1.41, H83 1.42, B85 1.78, Cl76 2.08", "H82": "B81 1.37, Si52 1.65"}, "loewdin_charges_e": {"Si52": 0.38, "Cl76": -0.17, "B81": -0.04, "H82": 0.0, "mean of all atoms": 0.04}, "gap_eV": {"r²SCAN+rVV10": 1.51, "HSE06-D3(BJ)": 1.96}, "dipole_e_Å": -0.67}, {"state": "the path's end", "is": "a minimum", "energy_eV": 0.03, "lengths_Å": {"B81–Cl76": 1.78, "H82–Si52": 1.49, "Cl76–Si52": 4.51, "B81–H82": 2.89}, "bonded_neighbours_Å": {"Si52": "H82 1.49, Si43 2.35, Si44 2.35, Si49 2.41", "Cl76": "B81 1.78", "B81": "H84 1.19, H83 1.33, H87 1.34, B85 1.76, Cl76 1.78", "H82": "Si52 1.49"}, "loewdin_charges_e": {"Si52": 0.15, "Cl76": -0.07, "B81": 0.0, "H82": -0.04, "mean of all atoms": 0.04}, "gap_eV": {"r²SCAN+rVV10": 1.53, "HSE06-D3(BJ)": 1.97}, "dipole_e_Å": -0.58}, {"state": "the surface after the step", "is": "a minimum", "lengths_Å": {"H82–Si52": 1.49}, "bonded_neighbours_Å": {"Si52": "H82 1.49, Si44 2.36, Si43 2.36, Si49 2.41", "H82": "Si52 1.49"}, "loewdin_charges_e": {"Si52": 0.16, "H82": -0.02, "mean of all atoms": 0.04}, "gap_eV": {"r²SCAN+rVV10": 1.53, "HSE06-D3(BJ)": 1.98}, "band_edges_from_the_vacuum_eV": {"r²SCAN+rVV10": {"highest_filled": -6.16, "lowest_empty": -4.63}, "HSE06-D3(BJ)": {"highest_filled": -6.49, "lowest_empty": -4.51}}, "dipole_e_Å": -0.61}, {"state": "the leaving gas", "is": "a molecule of B₂H₅Cl", "lengths_Å": {"B81–Cl76": 1.77}, "bonded_neighbours_Å": {"Cl76": "B81 1.77", "B81": "H84 1.19, H83 1.34, H87 1.34, B85 1.76, Cl76 1.77"}, "loewdin_charges_e": {"Cl76": -0.07, "B81": 0.02, "mean of all atoms": 0.06}, "homo_lumo_gap_eV": {"r²SCAN+rVV10": 5.98, "HSE06-D3(BJ)": 6.91}}], "vibrations_at_its_top": {"method": "r²SCAN+rVV10, harmonic, with imaginary wavenumbers written as negative", "moving_atoms": "H6B2ClSi", "zero_point_energy_less_the_reactants_eV": -0.03, "wavenumbers_per_cm": [2689, 2661, 2587, 2312, 2235, 1687, 1482, 1432, 1350, 1138, 1104, 1061, 974, 877, 818, 754, 704, 502, 382, 371, 337, 315, 219, 193, 149, 118, 63, 56, 51, -314]}, "positions_Å": {"the saddle": "Si43 4.00 1.45 13.72; Si44 6.74 4.15 13.71; Si49 3.21 4.93 14.90; Si52 4.96 3.24 14.94; Cl76 6.14 1.54 16.22; B81 5.11 2.84 17.47; H82 5.20 3.78 16.48; H83 5.74 2.12 18.53; H84 3.98 2.48 17.49; B85 5.88 3.26 19.03; H86 5.21 3.25 20.00; H87 5.24 4.02 18.23; H88 7.03 3.58 19.02", "the surface after the step": "Si43 4.02 1.44 13.72; Si44 6.72 4.14 13.72; Si49 3.23 4.92 14.94; Si52 4.94 3.21 14.96; H82 5.30 2.84 16.36"}}, {"sort": "scission of its B–H bond", "equation": "B₂H₆ → B₂H₅* + H*, opening one of the face's Si–Si bonds", "reacting_bonds": {"where_the_path's_search_began": "with the molecule's B brought to a Si atom bonded to one Cl and three Si, and its H to a Si atom bonded to four Si, across the bond between those", "bonds_to_form": ["B81–Si49", "H82–Si41"], "bonds_to_break": ["B81–H82", "Si49–Si41"]}, "outcome": "One saddle was found on the path.", "values": [{"quantity": "barrier, from the bound molecule to the highest saddle", "eV": {"r²SCAN+rVV10": 2.62, "HSE06-D3(BJ)": 2.58, "optB88-vdW": 2.59, "rev-vdW-DF2": 2.5, "ωB97M-V": 2.8, "r²SCAN+rVV10 in VASP": 2.63}, "agreement": "The slab's 5 methods with dispersion span 0.30 eV, or 11% of r²SCAN+rVV10's value."}, {"quantity": "energy of the highest saddle, from the reactants apart", "eV": {"r²SCAN+rVV10": 2.43, "HSE06-D3(BJ)": 2.38, "optB88-vdW": 2.34, "rev-vdW-DF2": 2.32, "ωB97M-V": 2.59, "r²SCAN+rVV10 in VASP": 2.44}, "agreement": "The slab's 5 methods with dispersion agree on the sign, and span 0.27 eV, or 11% of r²SCAN+rVV10's value."}, {"quantity": "reaction energy with all the products on the surface, from the reactants apart", "eV": {"r²SCAN+rVV10": 0.9, "HSE06-D3(BJ)": 0.89, "optB88-vdW": 0.8, "rev-vdW-DF2": 0.87, "ωB97M-V": 0.76, "r²SCAN+rVV10 in VASP": 0.9}, "agreement": "The slab's 5 methods with dispersion agree on the sign, and span 0.14 eV, or 16% of r²SCAN+rVV10's value."}], "notes": ["HSE06-D3(BJ)'s values are less sure, since the program warned of the saddle (dispersion reference change)."], "states": [{"state": "the saddle", "is": "a saddle", "energy_eV": 2.43, "lengths_Å": {"B81–Si49": 2.27, "H82–Si41": 2.19, "B81–H82": 1.36, "Si49–Si41": 3.04}, "angles_deg": {"H82–B81–Si49": 45, "Si41–Si49–B81": 73, "B81–H82–Si41": 128, "Si49–Si41–H82": 31}, "imaginary_wavenumber_per_cm": 659, "bonded_neighbours_Å": {"Si41": "Si37 2.34, Si50 2.35, Si34 2.36", "Si49": "H82 1.63, Cl73 2.12, B81 2.27, Si48 2.38, Si52 2.39", "B81": "H84 1.18, H87 1.31, H83 1.31, H82 1.36, B85 1.73, Si49 2.27", "H82": "B81 1.36, Si49 1.63"}, "loewdin_charges_e": {"Si41": -0.19, "Si49": 0.54, "B81": -0.2, "H82": 0.1, "mean of all atoms": 0.04}, "gap_eV": {"r²SCAN+rVV10": 1.3, "HSE06-D3(BJ)": 1.68}, "dipole_e_Å": -0.43}, {"state": "the path's end", "is": "a minimum", "energy_eV": 0.9, "lengths_Å": {"B81–Si49": 2.03, "H82–Si41": 1.49, "B81–H82": 2.57, "Si49–Si41": 3.47}, "bonded_neighbours_Å": {"Si41": "H82 1.49, Si37 2.33, Si34 2.34, Si50 2.35", "Si49": "B81 2.03, Cl73 2.11, Si52 2.42, Si48 2.44", "B81": "H84 1.19, H87 1.30, H83 1.31, B85 1.75, Si49 2.03", "H82": "Si41 1.49"}, "loewdin_charges_e": {"Si41": 0.15, "Si49": 0.46, "B81": -0.31, "H82": -0.09, "mean of all atoms": 0.04}, "gap_eV": {"r²SCAN+rVV10": 1.59, "HSE06-D3(BJ)": 2.04}, "dipole_e_Å": -0.58}]}], "rates": {"about": "Rates are by transition-state theory, from each named method's energies on r²SCAN+rVV10's structures, with a value for each temperature. The spread is the range of the methods' logarithms. rev-vdW-DF2 and optB88-vdW are close kin, so their agreement shows little. Gases are ideal, with their translation, rigid rotation, symmetry number and spin. Calculated vibrations are r²SCAN+rVV10's harmonic ones, of the whole molecule and of the surface's light atoms that it engages. A small imaginary one counts as real, and any under 50 cm⁻¹ is raised to that. Every site is taken to cover 0.2 nm², to match the calculated one, to ignore its neighbours and to trap each molecule that strikes it while it's empty. Desorption follows from that by detailed balance. “At once” marks a constant over kT/h, about 10¹³ s⁻¹, where this theory fails and no spread is given. A reaction's rate is how fast an unreacted site is converted for good, if that were its only reaction. A product can fall back until its by-product leaves, or until a further step uses it up, which is assumed to take a second. Only the time that a site spends unreacted is counted, so a rate can exceed that step's. The rate includes the wait for a molecule, so it can't exceed the collisions, and methods that all reach that limit may still differ on the barrier. Tunnelling, other conformers and a weakly bound molecule's free gliding are left out, so the spread isn't the whole error. These are single steps on an ideal face, and not rates of growth.", "celsius": [150, 250, 350, 450], "gas_pressure_Pa": 10, "log10_collisions_with_a_site_per_second": [4.7, 4.6, 4.6, 4.6], "the_whole_molecule": {"vibrations": "calculated", "entropy_of_adsorption_J_per_mol_K_at_250_C_and_1_bar": -110, "desorption": {"log10_rate_constant_per_second": {"r²SCAN+rVV10": ["at once", "at once", "at once", "at once"], "rev-vdW-DF2": ["at once", "at once", "at once", "at once"], "optB88-vdW": [12.4, 12.8, 13.0, 13.1], "HSE06-D3(BJ)": ["at once", "at once", "at once", "at once"], "ωB97M-V": ["at once", "at once", "at once", "at once"]}}, "log10_share_of_sites_taken_if_it_did_not_react": {"r²SCAN+rVV10": [-8.5, -8.8, -8.9, -9.0], "rev-vdW-DF2": [-8.7, -8.9, -9.0, -9.1], "optB88-vdW": [-7.7, -8.1, -8.4, -8.5], "HSE06-D3(BJ)": [-8.4, -8.6, -8.8, -8.9], "ωB97M-V": [-8.3, -8.6, -8.7, -8.8], "spread": [1.0, 0.8, 0.6, 0.6]}}, "reactions": [{"equation": "Cl* + B₂H₆ → H* + B₂H₅Cl", "vibrations": "calculated", "over_its_transition_state_from_the_bound_molecule": {"log10_prefactor_per_second_at_250_C": 11.2, "arrhenius_activation_energy_eV_at_250_C": {"r²SCAN+rVV10": 1.8, "rev-vdW-DF2": 1.71, "optB88-vdW": 1.8, "HSE06-D3(BJ)": 1.8, "ωB97M-V": 1.99}, "log10_rate_constant_per_second": {"r²SCAN+rVV10": [-10.3, -6.2, -3.4, -1.4], "rev-vdW-DF2": [-9.2, -5.3, -2.6, -0.7], "optB88-vdW": [-10.2, -6.1, -3.4, -1.4], "HSE06-D3(BJ)": [-10.3, -6.2, -3.4, -1.4], "ωB97M-V": [-12.6, -8.0, -4.9, -2.7], "spread": [3.4, 2.7, 2.3, 2.0]}}, "log10_reverse_rate_constant_per_second": {"r²SCAN+rVV10": [-7.5, -3.9, -1.3, 0.5], "rev-vdW-DF2": [-6.8, -3.3, -0.9, 0.9], "optB88-vdW": [-7.6, -3.9, -1.4, 0.4], "HSE06-D3(BJ)": [-7.5, -3.9, -1.3, 0.5], "ωB97M-V": [-9.6, -5.5, -2.7, -0.7], "spread": [2.8, 2.2, 1.8, 1.6]}, "desorption_of_its_by_product": {"log10_rate_constant_per_second": {"r²SCAN+rVV10": ["at once", "at once", "at once", "at once"], "rev-vdW-DF2": ["at once", "at once", "at once", "at once"], "optB88-vdW": [12.2, 12.8, "at once", "at once"], "HSE06-D3(BJ)": [12.8, "at once", "at once", "at once"], "ωB97M-V": ["at once", "at once", "at once", "at once"]}}, "log10_chance_that_a_colliding_molecule_reacts_before_it_leaves": {"r²SCAN+rVV10": [-23.5, -19.6, -16.9, -15.0], "rev-vdW-DF2": [-22.5, -18.8, -16.3, -14.4], "optB88-vdW": [-22.7, -18.9, -16.4, -14.5], "HSE06-D3(BJ)": [-23.3, -19.4, -16.8, -14.8], "ωB97M-V": [-25.5, -21.2, -18.3, -16.1], "spread": [3.0, 2.4, 2.0, 1.7]}, "log10_rate_per_site_per_second_if_it_were_the_only_reaction": {"r²SCAN+rVV10": [-18.8, -15.0, -12.3, -10.4], "rev-vdW-DF2": [-17.8, -14.2, -11.7, -9.8], "optB88-vdW": [-18.0, -14.3, -11.7, -9.9], "HSE06-D3(BJ)": [-18.6, -14.8, -12.2, -10.3], "ωB97M-V": [-20.8, -16.6, -13.7, -11.6], "spread": [3.0, 2.4, 2.0, 1.8]}}, {"equation": "B₂H₆ → B₂H₅* + H*, opening one of the face's Si–Si bonds", "note": "By r²SCAN+rVV10 at 350 °C its product mostly falls back, so its rate rests on the assumed further step, and would be higher if that is quicker.", "vibrations": "calculated", "over_its_transition_state_from_the_bound_molecule": {"log10_prefactor_per_second_at_250_C": 10.7, "log10_rate_constant_per_second": {"r²SCAN+rVV10": [-19.7, -13.9, -9.9, -7.1], "rev-vdW-DF2": [-18.2, -12.7, -8.9, -6.2], "optB88-vdW": [-19.3, -13.6, -9.7, -6.9], "HSE06-D3(BJ)": [-19.2, -13.5, -9.6, -6.8], "ωB97M-V": [-21.8, -15.6, -11.4, -8.3], "spread": [3.6, 2.9, 2.5, 2.1]}}, "log10_rate_per_site_per_second_if_it_were_the_only_reaction": {"r²SCAN+rVV10": [-28.2, -22.7, -19.6, -18.4], "rev-vdW-DF2": [-26.9, -21.6, -19.2, -18.2], "optB88-vdW": [-27.1, -21.7, -18.8, -17.7], "HSE06-D3(BJ)": [-27.5, -22.1, -19.4, -18.3], "ωB97M-V": [-30.0, -24.1, -20.1, -17.6], "spread": [3.1, 2.5, 1.3, 0.8]}}]}, "run_times": ["relaxations with a learned potential, and not DFT, 2 runs (88 atoms): 2 to 40 s each on one shared H100.", "anneals by molecular dynamics, and relaxations with a learned potential, and not DFT, 3 runs (80 to 88 atoms): 55 to 60 s each on one shared H100.", "search for poses with the learned potential PET-MAD-S 1.6.0 and D3 (88 atoms): 797 s on 16 vCPUs (AMD EPYC).", "r²SCAN+rVV10 relaxation in our DFT code, with the learned potential PET-MAD choosing the steps, 11 runs (80 to 88 atoms): 25 to 159 s each on 16 vCPUs (AMD EPYC, Intel Xeon).", "r²SCAN+rVV10 single point in our DFT code, with a search for lower electronic states, 12 runs (80 to 88 atoms): 52 to 163 s each on 16 vCPUs (AMD EPYC, Intel Xeon).", "r²SCAN+rVV10 relaxation of a molecule in our DFT code, with the learned potential PET-MAD choosing the steps, 2 runs (8 atoms): 23 to 50 s each on 8 vCPUs (AMD EPYC, Intel Xeon).", "r²SCAN+rVV10 single point of a molecule in our DFT code, with a search for lower electronic states, 2 runs (8 atoms): 19 to 22 s each on 8 vCPUs (AMD EPYC).", "search for the step's paths with the learned potential PET-MAD and D3(BJ), 2 runs (88 atoms): 2,414 to 5,772 s each on 16 vCPUs (AMD EPYC).", "first guesses at the step's saddles with the learned potential PET-MAD and D3(BJ), 2 runs (88 atoms): 318 to 319 s each on 16 vCPUs (AMD EPYC).", "searches for saddles and their ends with a learned potential, and not DFT, 5 runs (88 atoms): 8 to 449 s each on one shared H100.", "checks of the proposed structures with the learned potential PET-MAD and D3(BJ) (88 atoms): 131 s on 8 vCPUs (AMD EPYC).", "r²SCAN+rVV10 search for saddles and their ends in our DFT code, with the learned potential PET-MAD choosing the steps, 2 runs (88 atoms): 223 to 1,678 s each on 32 vCPUs (AMD EPYC).", "rev-vdW-DF2 single point of a molecule in our DFT code, with a search for lower electronic states, 2 runs (8 atoms): 21 to 54 s each on 8 vCPUs (AMD EPYC, Intel Xeon).", "optB88-vdW single point of a molecule in our DFT code, with a search for lower electronic states, 2 runs (8 atoms): 21 to 49 s each on 8 vCPUs (AMD EPYC, Intel Xeon).", "HSE06-D3(BJ) single point of a molecule in our DFT code, with a search for lower electronic states, 2 runs (8 atoms): 24 to 43 s each on 8 vCPUs (AMD EPYC, Intel Xeon).", "ωB97M-V single point of a molecule in our DFT code, with a search for lower electronic states, 2 runs (8 atoms): 50 to 61 s each on 8 vCPUs (AMD EPYC).", "rev-vdW-DF2 single point in our DFT code, with a search for lower electronic states, 2 runs (80 to 88 atoms): 36 to 80 s each on 16 vCPUs (AMD EPYC, Intel Xeon).", "optB88-vdW single point in our DFT code, with a search for lower electronic states, 2 runs (80 to 88 atoms): 37 to 51 s each on 16 vCPUs (AMD EPYC).", "HSE06-D3(BJ) single point in our DFT code, with a search for lower electronic states (80 atoms): 21 s on one H200.", "ωB97M-V single point in our DFT code, with a search for lower electronic states (80 atoms): 35 s on one H200.", "rev-vdW-DF2 single points on 4 structures in our DFT code, with a search for lower electronic states (88 atoms): 190 s on 16 vCPUs (AMD EPYC).", "optB88-vdW single points on 4 structures in our DFT code, with a search for lower electronic states (88 atoms): 238 s on 16 vCPUs (AMD EPYC).", "HSE06-D3(BJ) single points on 4 structures in our DFT code, with a search for lower electronic states (88 atoms): 2,421 s on 16 vCPUs (Intel Xeon).", "ωB97M-V single points on 4 structures in our DFT code, with a search for lower electronic states (88 atoms): 4,851 s on 16 vCPUs (AMD EPYC).", "rev-vdW-DF2 single points on 3 structures in our DFT code, with a search for lower electronic states (88 atoms): 117 s on 16 vCPUs (AMD EPYC).", "optB88-vdW single points on 3 structures in our DFT code, with a search for lower electronic states (88 atoms): 408 s on 16 vCPUs (Intel Xeon).", "HSE06-D3(BJ) single points on 3 structures in our DFT code, with a search for lower electronic states (88 atoms): 1,396 s on 16 vCPUs (AMD EPYC).", "ωB97M-V single points on 3 structures in our DFT code, with a search for lower electronic states (88 atoms): 3,816 s on 16 vCPUs (AMD EPYC).", "r²SCAN+rVV10 force constants by finite differences in our DFT code, 9 runs (80 to 88 atoms): 96 to 740 s each on 16 vCPUs (AMD EPYC, Intel Xeon).", "r²SCAN+rVV10 force constants by finite differences in our DFT code, 2 runs (8 atoms): 303 to 844 s each on 8 vCPUs (Intel Xeon).", "HSE06-D3(BJ) single point in our DFT code, with a search for lower electronic states (88 atoms): 739 s on 16 vCPUs (Intel Xeon).", "ωB97M-V single point in our DFT code, with a search for lower electronic states (88 atoms): 1,056 s on 16 vCPUs (AMD EPYC)."]}